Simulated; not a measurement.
{"formula": "LiFeP2O7", "space_group": "P2_1", "property": "band gap", "method": {"name": "HSE06, without phonons or spin–orbit coupling", "program": "dft", "known_error": "In our tests on 44 magnetic insulators of 3d metals, HSE06 missed the measured gap, mostly an edge of absorption, by 0.7 eV on average, and was usually too wide."}, "notes": ["Excitations within a partly filled d shell can absorb light far below this gap.", "Coordinates of k are in the reciprocal axes of the conventional cell.", "The remaining notes are on the crystal's structure and ground state.", "r²SCAN+U can choose the wrong magnetic order, or give one to a crystal that really has none."], "structure": {"cell": {"a": 4.838, "b": 8.106, "c": 6.977, "beta": 109.28}, "sites": [["Li", "2a", 0.1768, 0, 0.1671], ["Fe", "2a", 0.2186, 0.3613, 0.2342], ["P", "2a", 0.2075, 0.0768, 0.5824], ["P", "2a", 0.4019, 0.6809, 0.0235], ["O", "2a", 0.0619, 0.5375, 0.3628], ["O", "2a", 0.134, 0.1648, 0.3792], ["O", "2a", 0.1902, 0.8253, 0.9807], ["O", "2a", 0.2458, 0.516, 0.0115], ["O", "2a", 0.3923, 0.9244, 0.5853], ["O", "2a", 0.3996, 0.2088, 0.7438], ["O", "2a", 0.3962, 0.1801, 0.1029]], "relaxed_in": "r²SCAN+U (U = 2.5 eV on Fe)", "starting_structure": "a measured one from the Crystallography Open Database"}, "values": {"band_gap_eV": 4.17, "gap_type": "direct", "valence_top_at": "zone-boundary point k = (0, 0, 0.5)", "conduction_bottom_at": "zone-boundary point k = (0, 0, 0.5)", "least_direct_gap_eV": 4.17, "sizes_of_the_largest_moments_within_atomic_spheres_μB": {"Fe": 4.09}}, "measured": ["Measured: optical gap 2.58 eV (single crystal, absorption edge in optical transmission).", "Measured: ordered moment 4.6 μB (for Fe, at 1.5 K)."], "ground_state": {"method": "r²SCAN+U", "program": "dft", "energy_above_hull_meV_per_atom": 0, "band_gap_eV": 3.0, "magnetic_order": "antiferromagnetic"}, "run_times": {"this_property": ["HSE06 single point with band energies (22 atoms, 24 k-points, bands at 6 k-points, spin-polarised): 64 s on 16 vCPUs (AMD EPYC)."]}}